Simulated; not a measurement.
{"material": "amorphous SiO₂/largely crystalline HfO₂ with an oxide layer of 50% Mg and 50% Sc, at 10.9×10¹⁴ cations/cm²", "family": "thinner and thicker dipole layers between amorphous silica and largely crystalline hafnia", "design": {"dopant": "Sc", "codopant": "Mg", "share": 50, "cations": 12}, "added_cations_1e14_per_cm2": {"Mg": 5.44, "Sc": 5.44}, "method": "Learned potentials made this structure. NEP89 quenched the two films, and PET-MAD relaxed them, and then, with every mass set to 25 u, melted the middle of the stack at 5000 K, held it at 3200 K for 4.5 ps, cooled it to 1400 K in 9 ps and then to 100 K, and relaxed it. r²SCAN at 500 eV (PAW, Γ point, dipole correction) then relaxed it for up to 12 steps, towards 0.12 eV/Å. Atoms tagged 0 stayed where the potentials put them, and those tagged 2 moved as one body. The undoped stacks' and crystalline oxides' values were calculated beforehand in the DFT code, with the same PAW files. A threshold shift is the vacuum step of a blank, which is the same stack with a layer of HfO₂, less this stack's. The blank's layer has as many cations as this one. What HSE06 adds to the blank is taken from a blank with eight. No cell was tested for whether bonds still join the silica to the hafnia.", "check_against_measurements": "At this dose the method failed its check. With La, Al and Y, mean shifts from the blank were 0.37 V off, where predicting no shift gives 0.29, though the three came out in the measured order. From the stack with no layer, which wasn't the check's zero, they were 0.20 V off. The measured values were interpolated or scaled from other doses, and the other elements and quantities are unchecked at this one. Measured with Mg alone, in other stacks: −0.2 V (Ritzenthaler et al., ICICDT 2015) and −0.5 V (Sato et al., VLSI Symposium 2008), both at unknown doses. Measured with Sc alone, in other stacks: −0.05 V for a whole film of its oxide, with fixed charge taken out (Adachi et al., ECS Transactions 11(4), 157, 2007).", "limits": "There is no silicon channel, gate metal or fixed charge, and the layer was put at the interface by hand. The potentials have no explicit long-range electrostatics. PET-MAD's energies favour large dipoles more than r²SCAN's do, so it probably exaggerates differences between layers. The slab's free faces can set its gap. The melt's height is fixed by an assumed volume for each oxide, which the added thickness mostly repeats.", "note": "This is one small glass. Its step scatters from glass to glass by 0.6 to 1.2 V, depending on the layer, so only the mean of many is a prediction. A state's shares are as the DFT code divides it among the atoms, and another division would give other shares.", "zero_of_the_shifts": "The blank only adds HfO₂ to HfO₂, which should shift nothing, yet its vacuum step lies 0.41 ± 0.05 V from that of the stack with no layer, for an unknown cause. So the zero of these shifts is unsure by about that much, and those from the blank were mostly more negative than the measured ones.", "threshold_shift_of_all_cells_V": {"mean": -0.558, "standard_error": 0.078, "cells": 127, "mean_from_the_stack_with_no_layer": -0.146}, "r2SCAN": {"vacuum_step_hafnia_less_silica_eV": -2.051, "slab_gap_eV": 3.979, "highest_filled_state_shares": {"O": 0.94, "Si": 0.03, "Hf": 0.0, "Sc": 0.03, "Mg": 0.0}, "lowest_empty_state_shares": {"O": 0.4, "Si": 0.0, "Hf": 0.6, "Sc": 0.0, "Mg": 0.0}, "threshold_shift_V": 0.443, "largest_force_left_eV_per_angstrom": 0.054, "dopants": {"Mg": {"effective_coordination_number": 4.39, "oxygen_bond_angstrom": 2.067, "share_of_its_oxygens_on_Si": 0.57, "share_of_its_oxygens_on_Hf": 0.33}, "Sc": {"effective_coordination_number": 4.7, "oxygen_bond_angstrom": 2.059, "share_of_its_oxygens_on_Si": 0.45, "share_of_its_oxygens_on_Hf": 0.41}}, "Si_O_Si_bridges": 41, "oxygens_on_one_Si": 15, "O_O_bonds": 0}, "structure_from_the_learned_potentials": {"cell_angstrom": [10.5, 10.5, 30.0], "elements": "O Si O O O O Si O O O Si O O O Si O O Si O Si O Si O O O Si O Si Si O Si Si O O O O Si O O O O O Si O O O O O Si Si Si Si O O O O O O O O Si O O Si Si Si O O Si O Si O Hf O O O Hf Hf Hf O O O Hf Hf O O O Hf Hf O O Hf O O O O Hf O O Hf Hf Hf O O O O O O Hf O Hf O O O O O Hf O Hf Hf O Hf O Hf O O O O O O Hf O Hf O O O O O Hf Hf O O O O Sc O O O Sc Mg O O O O Mg O Sc Mg O Sc Mg O Mg Mg O O O Sc O Sc O", "tags": "101011110110010110111010100010111101110000100001001010100100000101101100222222211122122112121111122112221122211121212121212121212211221212111211111111111111111111111111111", "positions_angstrom": [[2.064, 1.84, 13.607], [9.276, 6.598, 9.181], [1.27, 10.108, 10.554], [2.996, 5.014, 5.464], [7.026, 0.874, 11.914], [8.417, 8.555, 12.848], [8.76, 5.2, 11.894], [10.458, 10.216, 12.842], [1.563, 6.036, 7.195], [8.891, 6.364, 10.745], [0.031, 0.347, 11.328], [9.256, 2.443, 7.749], [2.486, 1.594, 9.189], [8.991, 9.739, 15.163], [8.118, 1.306, 7.638], [9.136, 0.177, 10.548], [4.337, 4.922, 12.504], [5.619, 5.34, 8.735], [3.425, 0.721, 11.552], [2.698, 0.3, 10.165], [2.556, 4.374, 14.073], [3.418, 9.474, 7.718], [3.029, 2.558, 15.919], [8.483, 7.932, 8.663], [5.369, 7.884, 13.665], [4.455, 5.193, 6.167], [5.246, 6.572, 5.805], [1.819, 4.564, 6.532], [3.316, 0.93, 13.161], [4.248, 5.209, 7.825], [1.912, 3.0, 14.776], [0.477, 3.429, 10.684], [6.369, 6.336, 17.332], [9.487, 3.947, 11.097], [0.328, 7.123, 9.128], [5.756, 5.233, 15.126], [9.591, 9.113, 13.775], [1.712, 4.271, 11.442], [0.644, 3.569, 9.036], [4.739, 2.2, 7.881], [10.146, 8.079, 6.754], [4.772, 8.794, 7.143], [7.086, 5.888, 15.948], [6.522, 4.073, 8.216], [7.016, 1.912, 6.604], [3.622, 9.763, 9.321], [6.17, 6.789, 8.263], [6.711, 9.434, 10.508], [5.922, 2.996, 7.125], [5.887, 7.631, 6.89], [7.505, 0.307, 10.388], [8.675, 8.676, 7.237], [0.402, 3.306, 15.134], [8.685, 10.321, 7.286], [0.487, 1.915, 11.262], [0.257, 4.085, 6.429], [2.465, 3.141, 7.053], [7.123, 5.144, 12.146], [2.119, 8.528, 7.572], [7.323, 1.287, 9.052], [10.026, 3.853, 7.882], [3.101, 0.407, 6.985], [5.366, 3.873, 5.865], [5.704, 4.575, 11.648], [0.922, 7.451, 7.634], [6.21, 1.95, 12.841], [5.831, 2.99, 11.625], [9.201, 5.213, 8.282], [2.618, 5.013, 12.559], [5.315, 5.288, 10.273], [3.167, 1.871, 7.733], [7.318, 8.254, 6.4], [9.708, 2.538, 23.006], [8.353, 9.542, 24.467], [3.103, 6.038, 24.476], [8.353, 6.037, 24.468], [9.721, 6.037, 22.999], [7.052, 4.285, 24.105], [9.721, 9.539, 22.998], [9.493, 6.02, 20.646], [4.091, 0.984, 18.756], [6.459, 8.201, 19.448], [1.806, 7.787, 24.106], [7.058, 7.788, 24.098], [1.7, 6.023, 20.524], [8.295, 0.802, 22.516], [5.903, 2.54, 24.534], [0.297, 2.565, 19.262], [8.16, 7.708, 20.338], [3.045, 4.28, 22.525], [0.33, 6.479, 16.862], [1.798, 0.79, 24.113], [9.352, 4.057, 18.73], [4.147, 9.565, 20.736], [6.754, 4.226, 18.854], [3.232, 9.98, 13.893], [5.211, 9.579, 18.509], [0.651, 2.538, 24.536], [5.574, 4.286, 22.721], [5.475, 2.546, 19.171], [2.828, 4.337, 20.385], [4.469, 6.038, 23.004], [0.325, 4.285, 22.723], [5.913, 6.043, 24.526], [1.693, 2.556, 20.7], [9.492, 2.572, 20.881], [3.057, 7.79, 22.522], [5.573, 0.792, 22.722], [4.457, 2.539, 23.013], [8.641, 1.904, 16.196], [2.853, 0.796, 20.409], [4.21, 6.12, 20.867], [5.914, 9.536, 24.528], [4.215, 2.498, 20.872], [5.584, 7.79, 22.71], [9.461, 0.892, 18.926], [7.052, 0.791, 24.105], [6.965, 2.584, 20.647], [4.468, 9.54, 23.006], [0.202, 9.644, 19.009], [3.094, 2.541, 24.494], [2.856, 7.79, 20.402], [8.296, 4.279, 22.517], [8.098, 4.306, 20.396], [0.662, 6.042, 24.53], [4.024, 7.653, 18.669], [3.102, 9.541, 24.478], [1.399, 4.245, 18.782], [0.325, 0.792, 22.722], [3.044, 0.802, 22.527], [5.528, 6.081, 19.117], [4.265, 4.329, 18.963], [1.8, 4.285, 24.112], [8.345, 2.54, 24.485], [9.333, 7.953, 18.691], [0.336, 7.789, 22.713], [6.536, 0.505, 19.304], [8.308, 7.79, 22.512], [8.121, 0.894, 20.429], [0.3, 6.005, 18.856], [9.148, 9.541, 20.802], [0.661, 9.535, 24.529], [3.225, 7.583, 15.322], [6.965, 6.006, 20.584], [4.779, 9.248, 15.181], [9.401, 5.144, 13.362], [8.167, 7.028, 15.547], [2.526, 6.592, 12.801], [7.895, 3.245, 17.323], [2.045, 8.255, 13.756], [1.423, 7.775, 18.906], [1.495, 0.978, 18.669], [3.572, 9.685, 16.965], [6.182, 9.685, 16.768], [9.93, 6.07, 14.996], [7.077, 2.508, 14.074], [7.443, 0.42, 15.652], [8.98, 3.236, 14.651], [8.133, 4.596, 15.952], [6.617, 9.112, 12.536], [2.835, 1.016, 17.178], [0.166, 7.978, 14.297], [9.522, 8.211, 16.529], [5.095, 3.112, 15.451], [6.204, 10.313, 14.168], [0.65, 9.363, 17.088], [1.585, 9.639, 20.524], [4.352, 6.36, 14.179], [4.681, 1.804, 13.562], [2.245, 8.109, 17.035], [5.971, 2.438, 17.106]]}, "structure_after_r2SCAN": {"cell_angstrom": [10.5, 10.5, 30.0], "elements": "O Si O O O O Si O O O Si O O O Si O O Si O Si O Si O O O Si O Si Si O Si Si O O O O Si O O O O O Si O O O O O Si Si Si Si O O O O O O O O Si O O Si Si Si O O Si O Si O Hf O O O Hf Hf Hf O O O Hf Hf O O O Hf Hf O O Hf O O O O Hf O O Hf Hf Hf O O O O O O Hf O Hf O O O O O Hf O Hf Hf O Hf O Hf O O O O O O Hf O Hf O O O O O Hf Hf O O O O Sc O O O Sc Mg O O O O Mg O Sc Mg O Sc Mg O Mg Mg O O O Sc O Sc O", "tags": "101011110110010110111010100010111101110000100001001010100100000101101100222222211122122112121111122112221122211121212121212121212211221212111211111111111111111111111111111", "positions_angstrom": [[1.972, 2.108, 13.496], [9.276, 6.598, 9.181], [1.342, 10.092, 10.584], [2.996, 5.014, 5.464], [7.26, 0.92, 11.826], [8.435, 8.596, 12.628], [8.696, 5.147, 11.819], [10.413, 10.342, 12.745], [1.563, 6.036, 7.195], [8.828, 6.342, 10.717], [0.048, 0.367, 11.212], [9.256, 2.443, 7.749], [2.486, 1.594, 9.189], [8.848, 9.885, 14.918], [8.118, 1.306, 7.638], [9.225, 0.104, 10.344], [4.288, 4.857, 12.455], [5.619, 5.34, 8.735], [3.45, 0.871, 11.516], [2.737, 0.327, 10.165], [2.372, 4.68, 13.975], [3.418, 9.474, 7.718], [2.982, 2.847, 15.774], [8.483, 7.932, 8.663], [5.355, 8.068, 13.539], [4.455, 5.193, 6.167], [5.246, 6.572, 5.805], [1.819, 4.564, 6.532], [3.217, 1.156, 13.105], [4.248, 5.209, 7.825], [1.837, 3.268, 14.677], [0.461, 3.444, 10.654], [6.246, 6.643, 16.972], [9.453, 3.909, 11.048], [0.328, 7.123, 9.128], [5.729, 5.372, 14.852], [9.536, 9.22, 13.593], [1.669, 4.335, 11.366], [0.644, 3.569, 9.036], [4.739, 2.2, 7.881], [10.146, 8.079, 6.754], [4.772, 8.794, 7.143], [7.031, 6.069, 15.668], [6.522, 4.073, 8.216], [7.016, 1.912, 6.604], [3.622, 9.763, 9.321], [6.17, 6.789, 8.263], [6.709, 9.482, 10.377], [5.922, 2.996, 7.125], [5.887, 7.631, 6.89], [7.591, 0.313, 10.33], [8.675, 8.676, 7.237], [0.339, 3.522, 15.11], [8.685, 10.321, 7.286], [0.498, 1.924, 11.179], [0.257, 4.085, 6.429], [2.465, 3.141, 7.053], [7.084, 4.973, 12.09], [2.119, 8.528, 7.572], [7.323, 1.287, 9.052], [10.026, 3.853, 7.882], [3.101, 0.407, 6.985], [5.366, 3.873, 5.865], [5.653, 4.388, 11.618], [0.922, 7.451, 7.634], [6.172, 1.698, 12.87], [5.743, 2.803, 11.642], [9.201, 5.213, 8.282], [2.602, 5.13, 12.416], [5.302, 5.186, 10.266], [3.167, 1.871, 7.733], [7.318, 8.254, 6.4], [9.63, 2.879, 22.661], [8.275, 9.883, 24.122], [3.024, 6.379, 24.131], [8.274, 6.379, 24.123], [9.642, 6.378, 22.654], [6.973, 4.626, 23.76], [9.642, 9.88, 22.653], [9.414, 6.372, 20.331], [4.013, 1.295, 18.428], [6.363, 8.493, 19.097], [1.728, 8.129, 23.761], [6.979, 8.13, 23.753], [1.631, 6.328, 20.209], [8.216, 1.143, 22.171], [5.825, 2.881, 24.189], [0.245, 2.884, 18.94], [8.07, 8.043, 19.996], [2.966, 4.622, 22.18], [0.314, 6.758, 16.619], [1.72, 1.131, 23.768], [9.314, 4.411, 18.433], [4.076, 9.885, 20.388], [6.69, 4.555, 18.517], [3.065, 10.177, 13.771], [5.122, 9.884, 18.192], [0.572, 2.879, 24.191], [5.495, 4.627, 22.376], [5.396, 2.869, 18.842], [2.775, 4.646, 20.046], [4.39, 6.38, 22.659], [0.246, 4.627, 22.378], [5.834, 6.384, 24.181], [1.62, 2.868, 20.379], [9.424, 2.913, 20.547], [2.979, 8.131, 22.177], [5.494, 1.133, 22.377], [4.378, 2.881, 22.668], [8.655, 2.063, 16.027], [2.774, 1.11, 20.074], [4.135, 6.434, 20.531], [5.836, 9.878, 24.183], [4.137, 2.833, 20.536], [5.505, 8.131, 22.365], [9.379, 1.239, 18.606], [6.973, 1.132, 23.76], [6.904, 2.907, 20.278], [4.39, 9.881, 22.661], [0.122, 9.962, 18.682], [3.016, 2.882, 24.149], [2.779, 8.11, 20.067], [8.217, 4.62, 22.172], [8.025, 4.645, 20.062], [0.583, 6.383, 24.185], [3.925, 7.933, 18.343], [3.024, 9.882, 24.133], [1.361, 4.55, 18.469], [0.246, 1.134, 22.378], [2.965, 1.143, 22.182], [5.457, 6.398, 18.778], [4.202, 4.641, 18.619], [1.721, 4.626, 23.767], [8.266, 2.881, 24.14], [9.22, 8.28, 18.351], [0.257, 8.13, 22.368], [6.457, 0.771, 19.017], [8.23, 8.132, 22.167], [8.047, 1.214, 20.093], [0.238, 6.282, 18.595], [9.08, 9.868, 20.463], [0.582, 9.877, 24.184], [3.173, 7.78, 15.066], [6.895, 6.336, 20.246], [4.647, 9.454, 14.938], [9.368, 5.16, 13.272], [8.153, 7.168, 15.274], [2.612, 6.736, 12.521], [7.876, 3.428, 17.112], [1.989, 8.4, 13.466], [1.313, 8.103, 18.63], [1.408, 1.271, 18.36], [3.471, 9.926, 16.689], [6.063, 9.996, 16.419], [9.93, 6.212, 14.816], [7.059, 2.462, 14.019], [7.4, 0.725, 15.375], [8.963, 3.399, 14.474], [8.053, 4.763, 15.743], [6.632, 9.14, 12.33], [2.73, 1.244, 16.877], [0.137, 8.114, 14.128], [9.43, 8.42, 16.274], [5.07, 3.302, 15.189], [6.064, 10.617, 13.726], [0.564, 9.647, 16.778], [1.51, 9.968, 20.206], [4.312, 6.525, 13.975], [4.562, 1.971, 13.614], [2.113, 8.341, 16.729], [5.965, 2.659, 16.845]]}, "run_times": ["melt and quench of 2 cells with the learned potential PET-MAD, 64 runs (171 atoms): 2,186 to 6,576 s each on 4 vCPUs (AMD EPYC, Intel Xeon).", "r²SCAN relaxation, 127 runs (171 atoms): 106 to 808 s each on 16 vCPUs (AMD EPYC, Intel Xeon).", "HSE06 single point, 4 runs (171 atoms): 643 to 748 s each on 16 vCPUs (AMD EPYC)."]}